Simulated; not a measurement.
{"formula": "Ni3Pt", "space_group": "Pmmm", "property": "surface energy and work function", "of": {"face": "(0 1 0)", "termination": "half a plane of Ni, with NiPt at 1.76 Å beneath it as cut"}, "method": {"name": "r²SCAN on a slab", "program": "dft", "known_error": "In our r²SCAN tests on four faces of Fe and Ni, work functions were 0.25 to 1.0 eV too low, and Fe's mean surface energy matched measurement; other magnets' are untested."}, "notes": ["The slab was started in the crystal's magnetic order, and no other was tried at the face.", "The surface stress is rough: in our test on one face of a metal, it went from 0.8 to 1.9 N/m with the mesh and the thickness.", "The moments are sizes, for each element's outermost atoms, however deep those lie. Each is within a sphere whose radius is about 0.4 of its atom's shortest bond, so a change in that bond at the face changes the value by that alone.", "The cut leaves half of one plane on each side, and a face that ends in a whole plane can have very different values.", "The cut breaks 37.1 Ni–Ni (2.51 to 2.73 Å) and 29.6 Ni–Pt (2.59 Å) bonds per nm², for the two new faces together.", "The slab is bare and stoichiometric. A learned potential (PET-OMat) chose its cut and starting positions, from which r²SCAN relaxed it. A reconstruction may have been missed, and no other thickness was tried.", "The values leave out spin–orbit coupling.", "The remaining notes are on the crystal's structure and ground state.", "r²SCAN can give a metal moments that are too large, or that the real one lacks, and can choose the wrong order."], "structure": {"cell": {"a": 2.622, "b": 3.531, "c": 5.146}, "sites": [["Ni", "1a", 0, 0, 0], ["Ni", "2t", 0.5, 0.5, 0.2346], ["Pt", "1c", 0, 0, 0.5]], "relaxed_in": "r²SCAN", "starting_structure": "a calculated one from the Alexandria database", "slab": {"atoms": 24, "thickness_A": 10.6, "surface_cell": {"a": 2.62, "b": 10.29, "gamma": 90.0}}}, "values": {"surface_energy_J_per_m2": 2.25, "work_function_eV": 4.71, "tensile_surface_stress_averaged_over_directions_N_per_m": 1.5, "outer_atoms_move_out_from_slab_middle_A": {"Ni": -0.15}, "moment_within_spheres_of_topmost_atoms_μB": {"Ni": 1.03, "Pt": 0.31}, "their_moment_within_spheres_in_the_crystal_μB": {"Ni": 0.9, "Pt": 0.37}}, "ground_state": {"method": "r²SCAN", "program": "dft", "energy_above_hull_meV_per_atom": 34, "magnetic_order": "ferromagnetic"}, "notes_on_the_results": {"notes": ["Another cut of this face gives 2.3 J/m², as the mean of its two sides.", "The remaining notes are on the crystal's structure and ground state.", "The crystal lies 34 meV per atom above another structure of this formula, one from the Materials Project in space group Pm-3m."]}, "run_times": {"this_property": ["The learned potential PET-OMat, first guess at the structure, which DFT may not use (4 atoms): 9 s on 4 vCPUs (AMD EPYC).", "The learned potential PET-OMat, screening and relaxations of candidate slabs, 3 runs (at most 96 atoms): from 21 s (1 face) to 1.8 min (12 faces) on 16 vCPUs (AMD EPYC), summing to 2.6 min.", "r²SCAN relaxation in a fixed cell, 6 runs (spin-polarised, cell with vacuum): from 45 s (20 atoms, 63 k-points, 4 steps) to 1.8 min (24 atoms, 84 k-points, 4 steps) on 16 vCPUs (AMD EPYC), summing to 6.7 min.", "r²SCAN single point, 11 runs (spin-polarised): from 17 s (4 atoms, 4,368 k-points) to 2.4 min (24 atoms, 168 k-points, cell with vacuum) on 16 vCPUs (AMD EPYC), summing to 11 min.", "Together these used 5.4 vCPU-hours.", "These runs were for 6 cuts of its faces together."]}}